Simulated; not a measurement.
{"material": "amorphous SiO₂/largely crystalline HfO₂ with an oxide layer of 50% Li and 50% Sc", "family": "dipole layers between amorphous silica and largely crystalline hafnia", "design": {"dopant": "Sc", "codopant": "Li", "share": 50}, "added_cations_1e14_per_cm2": {"Li": 3.63, "Sc": 3.63}, "method": "Learned potentials made this structure. NEP89 quenched the two films, and PET-MAD relaxed them, and then, with every mass set to 25 u, melted the middle of the stack at 5000 K, held it at 3200 K for 4.5 ps, cooled it to 1400 K in 9 ps and then to 100 K, and relaxed it. r²SCAN at 500 eV (PAW, Γ point, dipole correction) then relaxed it for up to 12 steps, towards 0.12 eV/Å. Atoms tagged 0 stayed where the potentials put them, and those tagged 2 moved as one body. The undoped stacks' and crystalline oxides' values were calculated beforehand in the DFT code, with the same PAW files. A threshold shift is the vacuum step of a blank, which is the same stack with a layer of HfO₂, less this stack's.", "check_against_measurements": "This method missed its check: for six elements, differences between mean shifts were 0.32 V off, where 0.25 was allowed and predicting no change gives 0.44. That supports a large change's direction, and not its size. The other quantities are unchecked. No measured shift was compared for Li. Measured with Sc alone, in other stacks: −0.05 V for a whole film of its oxide, with fixed charge taken out (Adachi et al., ECS Transactions 11(4), 157, 2007).", "limits": "There is no silicon channel, gate metal or fixed charge, and the layer was put at the interface by hand. The potentials have no explicit long-range electrostatics. PET-MAD's energies favour large dipoles more than r²SCAN's do, so it probably exaggerates differences between layers. The slab's free faces can set its gap. The melt's height is fixed by an assumed volume for each oxide, which the added thickness mostly repeats.", "note": "This is one small glass. Its step scatters from glass to glass by 0.6 to 1.2 V, depending on the layer, so only the mean of many is a prediction. A state's shares are as the DFT code divides it among the atoms, and another division would give other shares.", "zero_of_the_shifts": "The blank only adds HfO₂ to HfO₂, which should shift nothing, yet its vacuum step lies 0.26 ± 0.05 V from that of the stack with no layer, for an unknown cause. So the zero of these shifts is unsure by about that much, and those from the blank were mostly more negative than the measured ones.", "threshold_shift_of_all_cells_V": {"mean": -0.654, "standard_error": 0.082, "cells": 128, "mean_from_the_stack_with_no_layer": -0.389}, "r2SCAN": {"vacuum_step_hafnia_less_silica_eV": -1.623, "slab_gap_eV": 4.008, "highest_filled_state_shares": {"O": 0.94, "Si": 0.01, "Hf": 0.02, "Sc": 0.02, "Li": 0.0}, "lowest_empty_state_shares": {"O": 0.39, "Si": 0.0, "Hf": 0.61, "Sc": 0.0, "Li": 0.0}, "threshold_shift_V": 0.568, "largest_force_left_eV_per_angstrom": 0.082, "dopants": {"Li": {"effective_coordination_number": 3.23, "oxygen_bond_angstrom": 1.954, "share_of_its_oxygens_on_Si": 0.71, "share_of_its_oxygens_on_Hf": 0.5}, "Sc": {"effective_coordination_number": 4.31, "oxygen_bond_angstrom": 2.049, "share_of_its_oxygens_on_Si": 0.41, "share_of_its_oxygens_on_Hf": 0.65}}, "Si_O_Si_bridges": 41, "oxygens_on_one_Si": 14, "O_O_bonds": 0}, "structure_from_the_learned_potentials": {"cell_angstrom": [10.5, 10.5, 28.0], "elements": "O Si O O O Si Si Si Si O O Si O O Si O O Si O O O Si O O O O O Si Si Si O O O O O Si O Si O Si O O O Si Si O O O Si Si O O Si O Si O O O O O O Si O O Si O O O O O O Si Hf O O Hf O Hf O Hf O O Hf O Hf O O O O O Hf Hf Hf O O Hf O O O Hf O Hf O Hf O O O O Hf Hf Hf Hf O Hf O O O Hf O O O O O Hf O Hf O O O O Hf O O O O Hf O O O O O Hf O O O Sc O Li O Sc O O Sc Li O Li Sc O Li O", "tags": "0001011010000111101011011110001101000101110000011001111010000110010101112222112111222211111122212211222211112211122221122121221111122111212222111111111111111111", "positions_angstrom": [[9.705, 2.914, 5.199], [5.353, 4.503, 6.61], [2.316, 9.972, 5.724], [6.266, 3.845, 10.527], [0.91, 6.389, 7.54], [9.783, 1.858, 13.602], [4.768, 2.478, 15.46], [0.956, 6.766, 5.94], [2.039, 7.207, 11.584], [6.154, 0.969, 7.805], [7.594, 1.298, 5.637], [10.492, 2.656, 8.349], [0.578, 3.699, 7.254], [7.715, 8.852, 9.65], [5.175, 2.7, 10.961], [1.457, 7.115, 10.034], [2.112, 10.201, 10.221], [9.18, 1.547, 5.976], [4.869, 9.923, 10.007], [6.654, 5.392, 6.23], [1.416, 3.396, 11.445], [3.515, 9.744, 10.987], [1.204, 1.643, 8.727], [9.873, 8.675, 11.168], [8.588, 7.231, 13.046], [5.926, 1.904, 12.119], [10.004, 5.073, 11.862], [7.882, 5.614, 7.236], [3.874, 9.891, 6.26], [2.011, 6.292, 8.725], [1.159, 7.636, 12.939], [6.102, 6.452, 9.594], [5.508, 2.968, 6.093], [2.579, 5.71, 11.91], [10.183, 0.298, 5.626], [0.75, 9.684, 6.189], [4.953, 0.424, 5.558], [7.53, 7.269, 9.472], [9.308, 1.839, 7.574], [2.602, 4.409, 10.954], [9.879, 0.189, 9.741], [3.87, 3.543, 11.439], [0.666, 5.363, 5.117], [6.073, 1.426, 6.24], [3.725, 6.947, 6.423], [9.153, 5.271, 6.391], [5.13, 4.514, 8.231], [2.386, 4.824, 9.399], [10.311, 3.608, 11.24], [10.303, 4.247, 5.932], [4.221, 5.457, 5.965], [9.983, 3.446, 9.668], [0.912, 0.102, 9.171], [7.909, 10.446, 11.596], [6.296, 4.849, 9.284], [3.804, 10.355, 7.824], [9.55, 2.439, 12.047], [2.442, 7.147, 5.487], [4.506, 8.368, 6.185], [0.769, 9.697, 7.822], [0.193, 8.203, 5.723], [8.593, 5.908, 12.115], [5.305, 0.939, 15.636], [7.91, 7.113, 7.886], [4.909, 0.551, 8.774], [3.306, 8.192, 11.408], [7.689, 4.542, 8.457], [4.636, 1.9, 9.64], [3.37, 6.848, 8.019], [3.992, 10.473, 12.336], [8.329, 6.394, 10.582], [8.828, 9.707, 10.516], [0.886, 6.479, 22.444], [0.878, 2.477, 20.876], [0.886, 5.002, 21.06], [4.384, 1.225, 22.457], [6.425, 1.318, 18.196], [2.591, 9.648, 17.187], [2.636, 5.328, 22.876], [0.637, 2.144, 18.792], [2.169, 5.508, 15.631], [4.026, 5.815, 18.05], [6.134, 3.888, 21.35], [6.136, 0.076, 22.883], [0.883, 1.222, 22.456], [7.882, 10.255, 21.062], [6.067, 3.619, 19.223], [2.681, 3.274, 19.144], [2.572, 8.589, 19.141], [9.775, 5.316, 15.46], [7.702, 4.401, 14.956], [4.515, 2.275, 18.789], [7.885, 6.478, 22.447], [4.381, 7.726, 20.869], [0.884, 10.257, 21.055], [9.86, 4.839, 17.383], [2.633, 2.518, 22.831], [7.88, 2.478, 20.871], [2.415, 10.399, 15.384], [9.966, 8.831, 13.13], [6.137, 7.768, 22.824], [7.884, 1.226, 22.455], [4.385, 10.253, 21.068], [2.634, 3.886, 21.355], [6.632, 9.258, 14.016], [7.68, 4.824, 12.916], [9.385, 1.278, 18.631], [5.905, 3.507, 15.044], [6.134, 9.14, 21.352], [9.633, 9.142, 21.341], [5.818, 10.195, 17.166], [2.624, 4.688, 17.313], [4.039, 0.449, 18.138], [4.385, 6.473, 22.452], [2.628, 7.771, 22.822], [9.627, 2.522, 22.833], [7.88, 7.728, 20.862], [0.678, 7.588, 18.718], [1.131, 5.653, 18.307], [9.635, 5.333, 22.874], [4.384, 5.002, 21.061], [8.087, 3.828, 17.098], [9.635, 7.773, 22.812], [4.638, 7.532, 18.761], [4.381, 2.474, 20.871], [2.633, 9.139, 21.347], [6.098, 9.12, 19.194], [9.675, 3.76, 19.231], [9.315, 6.654, 18.064], [4.436, 8.647, 17.05], [7.861, 7.989, 18.645], [9.636, 0.078, 22.872], [6.135, 5.326, 22.875], [9.674, 8.871, 19.255], [3.404, 2.347, 14.586], [7.899, 2.572, 18.711], [2.63, 0.076, 22.875], [7.417, 8.947, 16.907], [7.884, 5.005, 21.059], [0.887, 7.727, 20.858], [6.131, 2.519, 22.826], [9.632, 3.89, 21.356], [7.036, 6.141, 15.574], [1.29, 8.081, 16.871], [0.864, 3.292, 17.086], [0.746, 6.79, 15.154], [9.757, 8.191, 15.021], [3.715, 0.292, 14.155], [4.098, 3.072, 16.91], [1.739, 1.742, 15.69], [8.544, 2.53, 14.368], [1.451, 0.765, 17.644], [7.676, 7.906, 15.025], [2.32, 2.783, 13.121], [0.733, 2.352, 14.136], [7.558, 2.884, 12.43], [6.165, 10.38, 12.514], [6.424, 6.62, 18.684], [6.05, 5.102, 17.725], [9.898, 0.249, 13.563]]}, "structure_after_r2SCAN": {"cell_angstrom": [10.5, 10.5, 28.0], "elements": "O Si O O O Si Si Si Si O O Si O O Si O O Si O O O Si O O O O O Si Si Si O O O O O Si O Si O Si O O O Si Si O O O Si Si O O Si O Si O O O O O O Si O O Si O O O O O O Si Hf O O Hf O Hf O Hf O O Hf O Hf O O O O O Hf Hf Hf O O Hf O O O Hf O Hf O Hf O O O O Hf Hf Hf Hf O Hf O O O Hf O O O O O Hf O Hf O O O O Hf O O O O Hf O O O O O Hf O O O Sc O Li O Sc O O Sc Li O Li Sc O Li O", "tags": "0001011010000111101011011110001101000101110000011001111010000110010101112222112111222211111122212211222211112211122221122121221111122111212222111111111111111111", "positions_angstrom": [[9.705, 2.914, 5.199], [5.353, 4.503, 6.61], [2.316, 9.972, 5.724], [6.264, 3.826, 10.509], [0.91, 6.389, 7.54], [9.739, 1.868, 13.51], [4.747, 2.464, 15.294], [0.956, 6.766, 5.94], [2.077, 7.211, 11.548], [6.154, 0.969, 7.805], [7.594, 1.298, 5.637], [10.492, 2.656, 8.349], [0.578, 3.699, 7.254], [7.687, 8.864, 9.645], [5.154, 2.703, 10.947], [1.458, 7.126, 10.023], [2.106, 10.189, 10.202], [9.18, 1.547, 5.976], [4.892, 9.919, 9.996], [6.654, 5.392, 6.23], [1.417, 3.399, 11.4], [3.516, 9.74, 10.947], [1.204, 1.643, 8.727], [9.839, 8.719, 11.137], [8.615, 7.247, 12.972], [5.886, 1.921, 12.118], [10.054, 5.106, 11.826], [7.882, 5.614, 7.236], [3.874, 9.891, 6.26], [2.011, 6.292, 8.725], [1.192, 7.65, 12.881], [6.116, 6.446, 9.617], [5.508, 2.968, 6.093], [2.602, 5.715, 11.88], [10.183, 0.298, 5.626], [0.75, 9.684, 6.189], [4.953, 0.424, 5.558], [7.533, 7.28, 9.46], [9.308, 1.839, 7.574], [2.603, 4.414, 10.926], [9.87, 0.213, 9.712], [3.862, 3.555, 11.422], [0.666, 5.363, 5.117], [6.073, 1.426, 6.24], [3.725, 6.947, 6.423], [9.153, 5.271, 6.391], [5.13, 4.514, 8.231], [2.378, 4.823, 9.376], [10.319, 3.635, 11.2], [10.303, 4.247, 5.932], [4.221, 5.457, 5.965], [9.978, 3.487, 9.634], [0.902, 0.104, 9.161], [7.867, 10.542, 11.507], [6.298, 4.847, 9.281], [3.804, 10.355, 7.824], [9.525, 2.467, 11.968], [2.442, 7.147, 5.487], [4.506, 8.368, 6.185], [0.769, 9.697, 7.822], [0.193, 8.203, 5.723], [8.632, 5.926, 12.046], [5.294, 0.925, 15.439], [7.91, 7.113, 7.886], [4.909, 0.551, 8.774], [3.349, 8.183, 11.364], [7.689, 4.542, 8.457], [4.608, 1.894, 9.636], [3.37, 6.848, 8.019], [3.971, 10.489, 12.282], [8.385, 6.4, 10.518], [8.797, 9.752, 10.482], [0.885, 6.368, 22.262], [0.877, 2.366, 20.694], [0.885, 4.891, 20.878], [4.383, 1.114, 22.274], [6.428, 1.257, 17.993], [2.593, 9.583, 17.008], [2.635, 5.217, 22.694], [0.636, 2.084, 18.611], [2.178, 5.468, 15.48], [4.015, 5.765, 17.89], [6.132, 3.777, 21.168], [6.135, -0.035, 22.7], [0.881, 1.11, 22.273], [7.881, 10.144, 20.879], [6.065, 3.542, 19.05], [2.68, 3.208, 18.978], [2.575, 8.525, 18.965], [9.777, 5.271, 15.308], [7.667, 4.389, 14.831], [4.517, 2.201, 18.61], [7.883, 6.366, 22.264], [4.38, 7.614, 20.686], [0.883, 10.146, 20.872], [9.85, 4.776, 17.224], [2.632, 2.407, 22.648], [7.878, 2.367, 20.688], [2.379, 10.335, 15.215], [10.01, 8.844, 13.087], [6.136, 7.657, 22.642], [7.882, 1.115, 22.272], [4.384, 10.142, 20.885], [2.633, 3.775, 21.172], [6.608, 9.25, 13.924], [7.702, 4.832, 12.801], [9.39, 1.232, 18.4], [5.862, 3.518, 14.886], [6.133, 9.029, 21.17], [9.632, 9.031, 21.158], [5.82, 10.146, 16.949], [2.628, 4.634, 17.148], [4.06, 0.385, 17.937], [4.384, 6.362, 22.269], [2.627, 7.66, 22.639], [9.625, 2.411, 22.65], [7.879, 7.617, 20.679], [0.675, 7.515, 18.545], [1.121, 5.587, 18.135], [9.634, 5.222, 22.692], [4.382, 4.89, 20.879], [8.065, 3.79, 16.932], [9.633, 7.662, 22.629], [4.639, 7.484, 18.571], [4.38, 2.363, 20.689], [2.632, 9.028, 21.164], [6.095, 9.058, 19.01], [9.667, 3.691, 19.055], [9.313, 6.594, 17.883], [4.44, 8.594, 16.853], [7.86, 7.929, 18.458], [9.634, -0.033, 22.69], [6.133, 5.215, 22.692], [9.672, 8.797, 19.08], [3.367, 2.32, 14.455], [7.894, 2.502, 18.524], [2.628, -0.035, 22.693], [7.427, 8.906, 16.738], [7.882, 4.894, 20.876], [0.885, 7.616, 20.675], [6.13, 2.408, 22.643], [9.631, 3.779, 21.173], [7.03, 6.124, 15.464], [1.299, 8.015, 16.712], [0.868, 3.233, 16.913], [0.738, 6.734, 15.022], [9.765, 8.173, 14.945], [3.707, 0.293, 14.058], [4.102, 3.032, 16.757], [1.709, 1.682, 15.547], [8.484, 2.507, 14.271], [1.486, 0.711, 17.496], [7.665, 7.882, 14.888], [2.289, 2.81, 13.04], [0.686, 2.374, 14.034], [7.538, 2.913, 12.281], [6.143, 10.396, 12.446], [6.42, 6.569, 18.498], [6.036, 5.041, 17.569], [9.872, 0.263, 13.481]]}, "run_times": ["melt and quench of 2 cells with the learned potential PET-MAD, 64 runs (160 atoms): 2,253 to 5,041 s each on 4 vCPUs (AMD EPYC, Intel Xeon).", "r²SCAN relaxation, 128 runs (160 atoms): 98 to 742 s each on 16 vCPUs (AMD EPYC, Intel Xeon).", "HSE06 single point, 4 runs (160 atoms): 437 to 565 s each on 16 vCPUs (AMD EPYC)."]}